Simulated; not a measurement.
{"formula": "Ba11(CN2)2N6", "space_group": "P4_2/mnm", "property": "relaxed structure and formation energy", "method": {"name": "r²SCAN", "program": "dft", "known_error": "On compounds other than oxides and halides in our tests, it missed measured formation enthalpies by 0.06 eV per atom and volumes by 1.6% on average. Its competing phases and elements may have used any of our builds. Put on one zero, their energies agreed within 0.13 meV per atom in nine of ten, but about one magnetic run in fifty ended in another state."}, "notes": ["A learned potential took the relaxation's first steps, and DFT finished it. No distortion of lower symmetry was looked for, except any that an order of spins or orbitals brings, so the crystal may be unstable against one.", "The hull is built from a list of measured and predicted phases of these elements, in the same method. Most of those were relaxed by a learned potential and then loosely by DFT, which in a few left the potential's cell as it was.", "A label such as Ba1 counts that element's sites, in the structure's order.", "The formation energy is relative to bcc Ba, graphite and N₂ molecules.", "Our list of phases has no other structure of this formula, so none was compared.", "The relaxed crystal is itself among the listed phases, one from the Materials Project."], "caution": "Some of these results are doubtful; see the notes after them.", "values": {"formation_energy_eV_per_atom": -0.711, "energy_above_hull_meV_per_atom": 29, "cohesive_energy_eV_per_atom": 4.43, "band_gap_eV": 0.62, "gap_is_direct": false, "least_direct_gap_eV": 1.06, "density_g_per_cm3": 5.12, "volume_Å3_per_atom": 23.62, "magnetic_order": "none", "dimensions_of_bonding": 3, "is_polar": false, "nearest_neighbours_Å": {"C–N": 1.23, "Ba–N": 2.62}, "neighbours": {"Ba1 and Ba2": "6 N at 2.74 to 3.21 Å [BaN₆ octahedron, uneven bonds, angles 86 to 97°]", "Ba3": "4 N (2 at 2.69, 1 at 2.73 and 1 at 3.08 Å) [BaN₄, with angles of 99, 102 and 126°]", "Ba4": "5 N (1 at 2.62, 2 at 2.80 and 2 at 3.01 Å) [BaN₅ square pyramid]", "C": "2 N at 1.23 and 1.24 Å (180° apart)", "N1": "1 C at 1.24 Å and 5 Ba (1 at 2.86 and 4 at 3.01 Å)", "N2": "1 C at 1.23 Å and 4 Ba (2 at 2.98 and 2 at 3.08 Å)", "N3": "6 Ba (2 at 2.62, 2 at 2.74 and 2 at 3.02 Å)", "N4": "6 Ba (5 at 2.69 to 2.80 and 1 at 3.21 Å)"}, "shortest_distances_of_other_pairs_Å": {"Ba–C": 3.34, "Ba–Ba": 3.58}, "lowest_mixture_of_other_formulas": [{"formula": "Ba4(CN2)N2", "space_group": "Pnma", "share_of_atoms": 0.783, "formation_energy_eV_per_atom": -0.771, "structure_is_from": "the Materials Project"}, {"formula": "Ba12N7", "space_group": "P2/m", "share_of_atoms": 0.194, "formation_energy_eV_per_atom": -0.624, "structure_is_from": "our own calculations"}, {"formula": "BaN2", "space_group": "C2/c", "share_of_atoms": 0.023, "formation_energy_eV_per_atom": -0.68, "structure_is_from": "the Materials Project"}], "energy_above_that_mixture_meV_per_atom": 29}, "structure": {"cell": {"a": 16.278, "c": 4.1}, "sites": [["Ba", "2a", 0, 0, 0], ["Ba", "4f", 0.175, 0.175, 0], ["Ba", "8i", 0.1184, 0.617, 0], ["Ba", "8i", 0.2914, 0.4812, 0], ["C", "4g", 0.1778, 0.8222, 0], ["N", "4g", 0.124, 0.876, 0], ["N", "4g", 0.2313, 0.7687, 0], ["N", "4g", 0.4039, 0.5961, 0], ["N", "8i", 0.0342, 0.3135, 0]], "relaxed_in": "r²SCAN", "before_relaxation": {"source": "a calculated one from the Materials Project", "space_group": "P4_2/mnm", "cell": {"a": 16.486, "c": 4.15}, "sites": [["Ba", "2a", 0, 0, 0], ["Ba", "4f", 0.1754, 0.1754, 0], ["Ba", "8i", 0.118, 0.6166, 0], ["Ba", "8i", 0.2927, 0.4811, 0], ["C", "4g", 0.1781, 0.8219, 0], ["N", "4g", 0.1245, 0.8755, 0], ["N", "4g", 0.2313, 0.7687, 0], ["N", "4g", 0.4045, 0.5955, 0], ["N", "8i", 0.0359, 0.3122, 0]]}}, "notes_on_the_results": {"notes": ["With a gap as narrow as this crystal's, r²SCAN can put the wrong valley lowest, as it does in Ge.", "Through its 4 to 6 N, each Ba shares edges with 3 to 12 Ba, and corners with 4 to 12 Ba (Ba–N–Ba 88 to 179°). That count leaves out C.", "No moments survive from a start with parallel spins.", "The band gap is indirect, from A to Γ. The least direct gap lies at Γ.", "At its size, the gap in r²SCAN is typically 20 to 40% too narrow, by our tests, and can be under half the real one."]}, "run_times": {"relaxation_and_ground_state": ["The learned potential PET-MAD, first guess at the structure, which DFT may not use (46 atoms): 12 s on 4 vCPUs (AMD EPYC).", "r²SCAN single point (46 atoms, 8 k-points, spin-polarised): 44 s on 4 vCPUs (AMD EPYC).", "r²SCAN single point (46 atoms, 40 k-points): 16 s on 16 vCPUs (AMD EPYC).", "r²SCAN relaxation (46 atoms, 16 k-points, 9 steps): 30 s on 16 vCPUs (Intel Xeon).", "r²SCAN single point with band energies, 2 runs (46 atoms, 20 k-points): 24 s (bands at 15 k-points) and 29 s (bands at 30 k-points) on 16 vCPUs (AMD EPYC).", "Together these used 30 vCPU-minutes."]}}